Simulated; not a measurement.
{"formula": "Ti2PtCuGa2", "space_group": "P-6m2", "property": "optical response and colour of a metal", "method": {"name": "r²SCAN", "program": "dft", "known_error": "In our tests on 21 metals, its reflectance near 633 nm missed the measured one by 4 percentage points in the median, but by 19 to 28 in copper, TiN and AuAl₂, and in an earlier test by 38 in VN."}, "notes": ["The spectrum is that of independent particles, without local fields or spin–orbit coupling. The free electrons' damping isn't calculated, but taken as 0.1 eV. The transitions between bands are smeared by 0.1 eV, and their lifetimes, which would smooth peaks and dips, are left out.", "A reflectance is a flat surface's at normal incidence, and the colour is that of its mirror reflection in daylight. They and ε are means over polarisations. The film is free-standing and has that mean ε, and the sunlight is AM1.5G. The sphere is far smaller than the wavelength, and a value for a range is a mean over photon energy.", "These are the figures of the magnetic order that is given, and can change much with that order. The plasma energy and colour can be far off if the moments are false.", "The lowest plasmon is taken as the first energy at which ε₁ rises through zero with an ε₂ under 2, or under 5 if that zero is sharp. The strongest peak of energy loss can lie far higher. Over 8 eV ε₁ often grazes zero, so the plasmon can be many eV wide, and another zero could have counted. Its energy hasn't been tested against measurement.", "The remaining notes are on the crystal's structure and ground state.", "r²SCAN can give a metal moments that are too large, or that the real one lacks, and can choose the wrong order."], "caution": "The crystal's structure or ground state is in some doubt; see the notes after the results.", "structure": {"cell": {"a": 4.279, "c": 5.67}, "sites": [["Ti", "2g", 0, 0, 0.2468], ["Pt", "1c", "1/3", "2/3", 0], ["Cu", "1f", "2/3", "1/3", 0.5], ["Ga", "1d", "1/3", "2/3", 0.5], ["Ga", "1e", "2/3", "1/3", 0]], "relaxed_in": "r²SCAN", "starting_structure": "a calculated one from the Open Quantum Materials Database"}, "values": {"unscreened_plasma_energy_of_free_electrons_eV": 3.76, "least_unscreened_plasma_energy_over_polarisations_eV": 3.04, "polarisation_of_plasmon_and_onset": "along c", "lowest_plasmon_eV": 15.45, "interband_onset_eV": null, "reflectance_percent": {"450 nm": 47, "550 nm": 51, "633 nm": 54, "650 nm": 55}, "permittivity_at_633_nm": {"ε1": 1.2, "ε2": 22}, "interband_ε2": {"0.5 eV": 26, "0.75 eV": 24, "1 eV": 27, "1.25 eV": 26, "1.5 eV": 22, "2 eV": 21, "3 eV": 12, "5 eV": 13}, "colour_CIELAB": {"L*": 77, "a*": 1, "b*": 5, "C*": 5}, "sunlight_absorbed_by_an_opaque_piece_percent": 47, "daylight_through_a_10_nm_film_percent": 25, "width_of_hyperbolic_range_eV": 0.0, "absorption_of_a_small_sphere_in_water_um2_per_um3": {"400 to 700 nm": 15, "700 to 1350 nm": 4.5}, "mean_interband_ε2_from_800_to_2500_nm": 25}, "ground_state": {"method": "r²SCAN", "program": "dft", "energy_above_hull_meV_per_atom": 21, "magnetic_order": "ferromagnetic", "kind_of_order_is_decided_in_this_method": false}, "notes_on_the_results": {"notes": ["The free electrons' plasma energy is 3.76 eV (3.0 across c and 4.9 along c). The plasmon is given for light polarised along c, where the crystal conducts best. That polarisation's ε₁ first rises through zero at 0.93 eV, but with an ε₂ of 31 that is too damped to count as a plasmon. The lowest zero that is sharp, or has little loss, is the plasmon at 15.45 eV.", "Up to 8 eV, the mean ε₂ of the transitions between bands has local peaks of 30 at 1.1 eV and 17 at 4.4 eV. For light polarised along c, the ε₂ of the transitions between bands is already over 1 at 0.3 eV, the lowest energy that is looked at, so no onset is given. A clear window, in which it stays under 1 just above the plasmon, is looked for only where the plasmon lies under 5 eV.", "At 633 nm, by axis, ε is 4.0 + 21i across c and −4.6 + 22i along c. Depending on the polarisation, it reflects 52% across c and 59% along c, a contrast of 8 points by the unrounded values.", "Between 0.5 and 5 eV, a small sphere of it in water absorbs with its most prominent peak at 3.10 eV, where its cross-section for each volume is 24 μm² per μm³ and ε is −0.39 + 8.8i for the polarisation that absorbs most. By 5 eV that cross-section has risen further, to 41. The sphere's plasmon needs ε₁ near −3.5 and a small ε₂.", "From 1.58 eV to 3.12 eV, ε₁ is negative for one polarisation and positive for another, and that is the widest of several such stretches. But to count as hyperbolic it has to be larger in size than ε₂ in both, and no such range is 0.05 eV wide. Within that stretch it comes nearest at 2.84 eV, where ε is 4.1 + 14i across c and −3.8 + 13i along c.", "The remaining notes are on the crystal's structure and ground state.", "The magnetic order is undecided, since the lowest states are too close to rank with confidence."]}, "run_times": {"this_property": ["r²SCAN single point with independent-particle optics (6 atoms, 12×12×12 k-mesh, 88 bands, k·p interpolation between the k-points, spin-polarised): 2.5 min on 4 vCPUs (AMD EPYC)."]}}